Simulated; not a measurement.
{"formula": "CuAsCl", "space_group": "R-3m", "property": "band gap", "method": {"name": "HSE06, without phonons or spin–orbit coupling, but for the values that name the coupling", "program": "dft", "known_error": "In our tests on 80 compounds of Cu or Ag, HSE06 missed the measured gap by 0.35 eV on average, and was usually too narrow."}, "notes": ["The change that spin–orbit coupling makes to the gap is from HSE06 made self-consistent with it.", "Coordinates of k are in the reciprocal axes of the conventional cell.", "The remaining notes are on the crystal's structure and ground state.", "r²SCAN binds monovalent Cu in halides too weakly against divalent Cu and the metal, by 0.3 to 0.5 eV for each Cu atom in our tests against measurement. So it makes the real CuCl, CuBr and CuI unstable, and halides with less Cu too stable."], "values": {"band_gap_eV": 0.83, "gap_type": "direct", "valence_top_at": "zone-boundary point k = (0, 0, 1.5)", "conduction_bottom_at": "zone-boundary point k = (0, 0, 1.5)", "least_direct_gap_eV": 0.83, "band_gap_with_spin_orbit_eV": 0.82, "least_direct_gap_with_spin_orbit_eV": 0.82}, "structure": {"cell": {"a": 3.671, "c": 31.851}, "sites": [["Cu", "6c", 0, 0, 0.0738], ["As", "6c", 0, 0, 0.1456], ["Cl", "6c", 0, 0, 0.3791]], "relaxed_in": "r²SCAN+rVV10", "starting_structure": "a calculated one from the Alexandria database"}, "ground_state": {"method": "r²SCAN+rVV10", "program": "dft", "energy_above_hull_meV_per_atom": 8, "band_gap_eV": 0.29, "magnetic_order": "none"}, "notes_on_the_results": {"notes": ["The remaining notes are on the crystal's structure and ground state.", "The crystal's relaxation began in space group C2/m with 6 atoms in the primitive cell, and ended within 0.03 Å of the higher symmetry of space group R-3m.", "The crystal lies 8 meV per atom above another structure of this formula, one from our own calculations in space group P-3m1."]}, "run_times": {"this_property": ["HSE06 single point with band energies, 2 runs (6 atoms, 120 k-points): 21 s (bands at 2 k-points) and 24 s (bands at 5 k-points) on 16 vCPUs (AMD EPYC).", "HSE06 single point (6 atoms, 120 k-points): 12 s on 16 vCPUs (AMD EPYC).", "r²SCAN+SOC single point with band energies (6 atoms, 98 k-points, with a search for the band edges over many further k-points): 7 s on 16 vCPUs (AMD EPYC).", "HSE06+SOC single point (6 atoms, 120 k-points): 72 s on 16 vCPUs (AMD EPYC).", "HSE06+SOC single point with band energies (6 atoms, 120 k-points, bands at 5 k-points): 2.9 min on 16 vCPUs (AMD EPYC).", "r²SCAN single point, 2 runs (6 atoms): 6 s (72 k-points) and 10 s (300 k-points) on 4 vCPUs.", "r²SCAN single point with band energies (6 atoms, 192 k-points, bands at 276 k-points): 9 s on 16 vCPUs (AMD EPYC).", "r²SCAN single point with band energies (6 atoms, 192 k-points, bands at 5 k-points): 7 s on 4 vCPUs (AMD EPYC).", "Together these used 86 vCPU-minutes."]}}